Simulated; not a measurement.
{"material": "amorphous SiO₂/largely crystalline HfO₂ with an oxide layer of 50% Al and 50% Ta, at 10.9×10¹⁴ cations/cm²", "family": "thinner and thicker dipole layers between amorphous silica and largely crystalline hafnia", "design": {"dopant": "Ta", "codopant": "Al", "share": 50, "cations": 12}, "added_cations_1e14_per_cm2": {"Al": 5.44, "Ta": 5.44}, "method": "Learned potentials made this structure. NEP89 quenched the two films, and PET-MAD relaxed them, and then, with every mass set to 25 u, melted the middle of the stack at 5000 K, held it at 3200 K for 4.5 ps, cooled it to 1400 K in 9 ps and then to 100 K, and relaxed it. r²SCAN at 500 eV (PAW, Γ point, dipole correction) then relaxed it for up to 12 steps, towards 0.12 eV/Å. Atoms tagged 0 stayed where the potentials put them, and those tagged 2 moved as one body. The undoped stacks' and crystalline oxides' values were calculated beforehand in the DFT code, with the same PAW files. A threshold shift is the vacuum step of a blank, which is the same stack with a layer of HfO₂, less this stack's. The blank's layer has as many cations as this one. What HSE06 adds to the blank is taken from a blank with eight. No cell was tested for whether bonds still join the silica to the hafnia.", "check_against_measurements": "At this dose the method failed its check. With La, Al and Y, mean shifts from the blank were 0.37 V off, where predicting no shift gives 0.29, though the three came out in the measured order. From the stack with no layer, which wasn't the check's zero, they were 0.20 V off. The measured values were interpolated or scaled from other doses, and the other elements and quantities are unchecked at this one. Measured with Al alone, in other stacks: +40 mV for each 10¹⁴/cm² (Suarez-Segovia et al., IEEE Electron Device Letters), and +0.12 V for 0.56 nm of its oxide (Zheng et al., IEEE Transactions on Electron Devices, 2022). Measured with Ta alone, in other stacks: about +0.1 V from a cap of unknown dose (Sato et al., VLSI Symposium 2008).", "limits": "There is no silicon channel, gate metal or fixed charge, and the layer was put at the interface by hand. The potentials have no explicit long-range electrostatics. PET-MAD's energies favour large dipoles more than r²SCAN's do, so it probably exaggerates differences between layers. The slab's free faces can set its gap. The melt's height is fixed by an assumed volume for each oxide, which the added thickness mostly repeats.", "note": "This is one small glass. Its step scatters from glass to glass by 0.6 to 1.2 V, depending on the layer, so only the mean of many is a prediction. A state's shares are as the DFT code divides it among the atoms, and another division would give other shares.", "zero_of_the_shifts": "The blank only adds HfO₂ to HfO₂, which should shift nothing, yet its vacuum step lies 0.41 ± 0.05 V from that of the stack with no layer, for an unknown cause. So the zero of these shifts is unsure by about that much, and those from the blank were mostly more negative than the measured ones.", "threshold_shift_of_all_cells_V": {"mean": 0.024, "standard_error": 0.073, "cells": 128, "mean_from_the_stack_with_no_layer": 0.434}, "r2SCAN": {"vacuum_step_hafnia_less_silica_eV": -1.403, "slab_gap_eV": 3.72, "highest_filled_state_shares": {"O": 0.96, "Si": 0.0, "Hf": 0.04, "Al": 0.0, "Ta": 0.0}, "lowest_empty_state_shares": {"O": 0.34, "Si": 0.0, "Hf": 0.05, "Al": 0.01, "Ta": 0.6}, "threshold_shift_V": -0.314, "largest_force_left_eV_per_angstrom": 0.399, "dopants": {"Al": {"effective_coordination_number": 3.89, "oxygen_bond_angstrom": 1.776, "share_of_its_oxygens_on_Si": 0.48, "share_of_its_oxygens_on_Hf": 0.14}, "Ta": {"effective_coordination_number": 4.71, "oxygen_bond_angstrom": 1.92, "share_of_its_oxygens_on_Si": 0.23, "share_of_its_oxygens_on_Hf": 0.35}}, "Si_O_Si_bridges": 39, "oxygens_on_one_Si": 18, "O_O_bonds": 0}, "structure_from_the_learned_potentials": {"cell_angstrom": [10.5, 10.5, 30.0], "elements": "O O Si O O O O O O Si Si Si Si O O Si O Si O O O Si Si O O Si O O Si O O O O Si O Si Si O O Si O O O O O O O O Si O O O Si O O O O Si Si Si Si O Si Si O O O O O Si O O Hf O O Hf O Hf Hf O O O Hf Hf O O Hf O Hf O Hf O O O Hf O Hf O O O O O Hf O O O O O O O O O O O O O O O O Hf O O Hf Hf O O O Hf O O Hf Hf O O O Hf O O Hf Hf O Hf Hf Hf O O O O Al O Ta O O O Ta Ta O O Al Al O Al O Al O O O O Ta O O Ta Ta O O O O O Al O", "tags": "110010010100100011101110111010101001111001101001011001010110000100111010212121212121211122222212111112212222111211112111111211222211222212212122111111111111111111111111111111111111", "positions_angstrom": [[9.98, 3.8, 12.388], [4.338, 8.484, 9.745], [0.344, 5.976, 6.051], [9.718, 9.804, 5.24], [3.356, 1.54, 12.294], [4.152, 6.838, 7.738], [7.251, 0.693, 5.124], [7.811, 3.948, 10.795], [0.529, 8.757, 7.358], [6.952, 10.181, 11.238], [0.458, 9.596, 8.73], [3.5, 6.407, 6.311], [2.733, 6.069, 12.268], [6.832, 5.11, 6.601], [0.654, 3.058, 7.783], [5.507, 4.121, 6.47], [7.004, 10.23, 9.61], [10.015, 9.684, 11.559], [7.992, 5.755, 8.946], [6.113, 8.684, 7.744], [9.034, 3.28, 14.791], [4.68, 4.252, 9.361], [7.308, 5.433, 10.38], [4.323, 5.068, 5.854], [9.872, 5.928, 13.984], [2.404, 0.224, 12.533], [4.304, 5.837, 12.51], [5.189, 3.599, 7.978], [0.469, 2.088, 9.122], [5.562, 2.706, 5.598], [0.351, 8.82, 14.978], [8.28, 10.356, 7.327], [5.906, 0.937, 11.539], [6.818, 10.139, 8.01], [4.544, 0.043, 5.208], [10.01, 4.314, 13.946], [2.571, 4.357, 18.986], [3.137, 9.51, 11.798], [9.903, 9.424, 9.938], [5.759, 1.071, 5.761], [3.595, 9.379, 7.358], [6.389, 8.887, 11.979], [4.362, 2.973, 10.463], [9.48, 6.137, 6.981], [7.615, 6.478, 11.529], [8.721, 3.647, 7.331], [3.735, 7.748, 5.349], [1.829, 9.14, 9.511], [0.486, 8.895, 5.724], [9.649, 2.256, 10.147], [3.878, 5.021, 15.008], [1.92, 6.02, 6.529], [4.563, 8.34, 8.162], [1.688, 2.329, 10.1], [1.916, 9.595, 5.279], [3.171, 4.76, 9.334], [0.292, 7.362, 5.155], [2.916, 8.55, 10.515], [4.829, 2.094, 11.789], [8.717, 0.44, 5.856], [3.476, 9.358, 5.73], [0.119, 4.393, 5.572], [10.071, 3.192, 6.567], [8.935, 3.001, 11.436], [9.642, 1.796, 5.854], [0.574, 0.648, 8.354], [2.443, 7.124, 11.092], [2.657, 0.009, 14.196], [5.4, 3.247, 12.772], [8.234, 5.179, 7.468], [8.524, 10.312, 11.809], [5.866, 0.78, 7.357], [6.557, 5.858, 23.349], [10.35, 5.926, 21.214], [4.808, 6.971, 23.058], [6.843, 5.228, 19.381], [6.556, 4.485, 24.821], [3.296, 10.068, 18.48], [1.31, 3.194, 24.449], [8.438, 3.868, 18.956], [3.059, 4.485, 24.82], [9.154, 7.593, 16.562], [8.309, 8.444, 24.445], [9.474, 1.626, 17.118], [1.311, 9.7, 22.863], [8.099, 8.514, 14.114], [8.227, 2.258, 20.29], [3.971, 0.244, 16.768], [3.057, 5.858, 23.347], [3.058, 9.735, 24.821], [10.058, 0.611, 23.345], [10.058, 4.488, 24.822], [3.058, 2.044, 24.876], [6.558, 7.294, 24.874], [1.41, 7.271, 20.692], [1.31, 4.449, 22.866], [10.167, 4.685, 19.68], [7.529, 1.232, 18.566], [2.99, 1.616, 21.354], [0.589, 8.07, 18.828], [5.054, 6.502, 19.116], [8.306, 4.449, 22.866], [8.309, 3.194, 24.449], [6.551, 6.227, 21.199], [10.058, 2.046, 24.873], [3.057, 7.294, 24.872], [4.808, 1.723, 23.059], [10.058, 7.297, 24.873], [6.611, 1.026, 21.125], [8.509, 6.352, 19.534], [8.247, 9.231, 19.454], [8.307, 9.699, 22.861], [2.077, 6.785, 13.695], [9.915, 1.455, 19.049], [1.395, 6.519, 16.314], [4.627, 0.891, 19.422], [8.308, 6.974, 23.058], [6.502, 3.478, 20.426], [9.975, 0.615, 21.242], [8.206, 7.781, 20.963], [3.034, 8.55, 20.096], [1.61, 0.279, 19.433], [6.45, 10.289, 19.48], [6.558, 0.608, 23.349], [3.162, 2.362, 15.333], [3.912, 3.902, 19.748], [10.058, 9.737, 24.815], [1.309, 8.444, 24.445], [4.808, 9.696, 22.864], [1.31, 1.726, 23.058], [10.16, 9.878, 19.514], [1.078, 1.819, 20.746], [4.809, 4.447, 22.864], [6.559, 2.044, 24.875], [6.559, 9.735, 24.82], [4.809, 8.442, 24.448], [6.374, 6.427, 13.988], [8.308, 1.725, 23.058], [3.058, 0.608, 23.35], [4.773, 2.377, 20.81], [1.308, 6.974, 23.057], [4.69, 7.545, 20.806], [10.057, 5.86, 23.35], [4.809, 3.193, 24.447], [5.723, 5.261, 10.037], [6.505, 3.719, 14.969], [1.639, 5.719, 19.245], [6.357, 8.739, 20.928], [7.14, 7.559, 12.825], [0.796, 0.195, 12.13], [5.33, 4.903, 13.882], [1.019, 4.055, 14.614], [9.755, 9.969, 17.254], [0.764, 1.277, 15.97], [8.336, 9.176, 15.786], [0.464, 7.97, 16.951], [2.076, 4.65, 11.942], [5.112, 8.948, 18.589], [4.153, 0.948, 15.207], [2.851, 6.381, 15.335], [3.114, 6.327, 21.329], [1.437, 10.214, 15.457], [2.666, 4.15, 17.379], [2.529, 3.714, 10.569], [6.71, 8.766, 16.57], [5.759, 1.101, 14.516], [10.309, 8.296, 12.306], [10.165, 8.463, 21.05], [5.535, 7.394, 17.365], [1.916, 9.316, 16.92], [1.384, 3.358, 19.508], [7.34, 2.179, 14.327], [1.652, 3.131, 16.084], [6.617, 5.903, 17.372], [8.05, 2.166, 12.585], [8.251, 0.769, 15.536], [0.046, 3.316, 17.213], [4.066, 7.3, 16.274], [0.266, 7.41, 13.706], [9.91, 3.217, 20.999]]}, "structure_after_r2SCAN": {"cell_angstrom": [10.5, 10.5, 30.0], "elements": "O O Si O O O O O O Si Si Si Si O O Si O Si O O O Si Si O O Si O O Si O O O O Si O Si Si O O Si O O O O O O O O Si O O O Si O O O O Si Si Si Si O Si Si O O O O O Si O O Hf O O Hf O Hf Hf O O O Hf Hf O O Hf O Hf O Hf O O O Hf O Hf O O O O O Hf O O O O O O O O O O O O O O O O Hf O O Hf Hf O O O Hf O O Hf Hf O O O Hf O O Hf Hf O Hf Hf Hf O O O O Al O Ta O O O Ta Ta O O Al Al O Al O Al O O O O Ta O O Ta Ta O O O O O Al O", "tags": "110010010100100011101110111010101001111001101001011001010110000100111010212121212121211122222212111112212222111211112111111211222211222212212122111111111111111111111111111111111111", "positions_angstrom": [[9.784, 3.854, 12.292], [4.333, 8.526, 9.738], [0.344, 5.976, 6.051], [9.718, 9.804, 5.24], [3.28, 1.485, 12.189], [4.152, 6.838, 7.738], [7.251, 0.693, 5.124], [7.662, 3.874, 10.677], [0.529, 8.757, 7.358], [6.889, 10.125, 11.198], [0.458, 9.596, 8.73], [3.5, 6.407, 6.311], [2.606, 5.964, 12.123], [6.832, 5.11, 6.601], [0.654, 3.058, 7.783], [5.507, 4.121, 6.47], [6.991, 10.256, 9.593], [9.933, 9.65, 11.47], [7.983, 5.758, 8.942], [6.113, 8.684, 7.744], [8.808, 3.29, 14.689], [4.649, 4.261, 9.336], [7.247, 5.405, 10.335], [4.323, 5.068, 5.854], [9.695, 5.949, 13.903], [2.285, 0.189, 12.433], [4.142, 5.56, 12.406], [5.189, 3.599, 7.978], [0.436, 2.077, 9.101], [5.562, 2.706, 5.598], [0.412, 8.722, 14.842], [8.28, 10.356, 7.327], [5.815, 0.855, 11.502], [6.818, 10.139, 8.01], [4.544, 0.043, 5.208], [9.796, 4.329, 13.856], [2.313, 4.246, 18.78], [3.049, 9.431, 11.81], [9.827, 9.406, 9.854], [5.759, 1.071, 5.761], [3.595, 9.379, 7.358], [6.304, 8.809, 11.871], [4.33, 2.999, 10.468], [9.48, 6.137, 6.981], [7.579, 6.392, 11.53], [8.721, 3.647, 7.331], [3.735, 7.748, 5.349], [1.805, 9.14, 9.52], [0.486, 8.895, 5.724], [9.599, 2.25, 10.094], [3.763, 5.025, 14.97], [1.92, 6.02, 6.529], [4.563, 8.34, 8.162], [1.664, 2.255, 10.081], [1.916, 9.595, 5.279], [3.128, 4.72, 9.261], [0.292, 7.362, 5.155], [2.903, 8.522, 10.486], [4.764, 2.03, 11.738], [8.717, 0.44, 5.856], [3.476, 9.358, 5.73], [0.119, 4.393, 5.572], [10.071, 3.192, 6.567], [8.812, 2.975, 11.346], [9.642, 1.796, 5.854], [0.574, 0.648, 8.354], [2.48, 7.052, 10.962], [2.482, 0.013, 14.075], [5.451, 3.086, 12.794], [8.234, 5.179, 7.468], [8.449, 10.26, 11.767], [5.866, 0.78, 7.357], [6.169, 5.571, 22.974], [9.934, 5.745, 20.793], [4.42, 6.684, 22.684], [6.434, 4.975, 18.955], [6.168, 4.198, 24.447], [2.927, 9.945, 18.36], [0.922, 2.907, 24.075], [8.094, 3.527, 18.433], [2.671, 4.198, 24.445], [8.878, 7.556, 16.28], [7.92, 8.158, 24.07], [9.215, 1.769, 16.879], [0.923, 9.413, 22.488], [7.982, 8.534, 13.961], [7.894, 2.04, 19.991], [3.226, 0.277, 16.496], [2.669, 5.571, 22.972], [2.67, 9.448, 24.446], [9.67, 0.324, 22.97], [9.67, 4.201, 24.447], [2.67, 1.757, 24.501], [6.17, 7.007, 24.499], [0.995, 7.079, 20.368], [0.922, 4.162, 22.491], [9.814, 4.444, 19.172], [7.317, 0.916, 18.362], [2.639, 1.462, 21.006], [0.153, 7.871, 18.563], [4.727, 6.391, 18.742], [7.918, 4.162, 22.492], [7.92, 2.907, 24.074], [6.173, 5.93, 20.806], [9.67, 1.759, 24.499], [2.669, 7.007, 24.497], [4.42, 1.436, 22.684], [9.67, 7.01, 24.498], [6.246, 0.802, 20.83], [8.125, 6.016, 19.109], [7.876, 8.896, 19.072], [7.918, 9.412, 22.486], [1.938, 6.688, 13.508], [9.755, 1.367, 18.705], [1.2, 6.334, 16.128], [4.335, 0.77, 19.105], [7.92, 6.687, 22.683], [6.205, 3.243, 20.054], [9.487, 0.473, 20.86], [7.903, 7.463, 20.563], [2.706, 8.36, 19.824], [1.232, 0.025, 19.304], [6.127, 10.042, 19.224], [6.17, 0.322, 22.974], [2.973, 2.433, 15.002], [3.684, 3.828, 19.524], [9.669, 9.45, 24.44], [0.921, 8.157, 24.071], [4.42, 9.409, 22.49], [0.922, 1.439, 22.684], [9.74, 9.73, 19.152], [0.702, 1.665, 20.439], [4.421, 4.16, 22.489], [6.171, 1.757, 24.5], [6.171, 9.448, 24.446], [4.42, 8.155, 24.073], [6.192, 6.418, 13.9], [7.92, 1.438, 22.683], [2.67, 0.322, 22.975], [4.444, 2.222, 20.538], [0.92, 6.687, 22.682], [4.328, 7.296, 20.504], [9.669, 5.573, 22.975], [4.421, 2.906, 24.072], [5.657, 5.312, 9.995], [6.31, 3.672, 14.995], [1.318, 5.57, 18.905], [6.027, 8.462, 20.604], [7.053, 7.512, 12.757], [0.698, 0.176, 11.986], [5.206, 4.86, 13.858], [0.814, 4.036, 14.452], [9.466, 9.921, 16.977], [0.588, 1.274, 15.878], [8.078, 9.21, 15.65], [0.205, 7.781, 16.676], [1.858, 4.61, 11.766], [4.733, 8.859, 18.257], [3.866, 0.952, 15.014], [2.642, 6.332, 15.143], [2.725, 6.103, 20.974], [1.475, 10.188, 15.537], [2.541, 3.99, 17.193], [2.468, 3.673, 10.472], [6.442, 8.765, 16.383], [5.52, 1.023, 14.484], [10.245, 8.247, 12.166], [9.764, 8.298, 20.734], [5.24, 7.341, 17.034], [1.609, 9.121, 16.948], [1.172, 3.212, 19.305], [7.059, 2.172, 14.159], [1.481, 3.083, 15.884], [6.25, 5.802, 16.977], [7.963, 2.112, 12.483], [7.997, 0.815, 15.348], [-0.146, 3.44, 17.068], [3.783, 7.418, 15.928], [0.169, 7.377, 13.568], [9.54, 3.089, 20.588]]}, "run_times": ["melt and quench of 2 cells with the learned potential PET-MAD, 64 runs (180 atoms): 3,320 to 6,117 s each on 4 vCPUs (AMD EPYC, Intel Xeon).", "r²SCAN relaxation, 128 runs (180 atoms): 128 to 906 s each on 16 vCPUs (AMD EPYC, Intel Xeon).", "HSE06 single point, 4 runs (180 atoms): 454 to 671 s each on 16 vCPUs (AMD EPYC)."]}